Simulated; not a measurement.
{"formula": "MnMoTeO6", "space_group": "P2_12_12", "property": "one free layer's structure and bands, and the energy to peel it off the crystal", "method": {"name": "r²SCAN+U+rVV10 (U = 1.7 eV on Mn and 2.7 eV on Mo), with HSE06 for the gap that is marked so", "program": "dft", "known_error": "Layers with moments or a Hubbard U are all but untested against measurement, and in our tests of r²SCAN+rVV10 on others its exfoliation energies lay within the wide scatter of measurements for three crystals and 35% under the one measurement for a fourth, the gaps of 11 monolayers were on average a fifth narrower than tunnelling spectra give on a substrate (which itself narrows them), and the ionisation energies of three dichalcogenides were within 0.15 eV of the usual values on a substrate, so that with the narrow gaps their affinities came out 0.4 to 0.6 eV too large, while wide-gap BN's ionisation energy was 1.5 eV too small. Those tests were all without HSE06."}, "notes": ["X lies along the layer's a, and Y along its b.", "Here k is in the reciprocal vectors of the layer's cell.", "The layer's gap and levels depend on the Hubbard U, and on the program: in our tests on three such layers, two programs' gaps differed by 0.03 to 0.5 eV.", "The layer's other figures leave out spin–orbit coupling.", "The free layer keeps the order of spins that it has within the crystal, and no other was tried.", "The shortest contact between the crystal's layers is O–O.", "The layer was relaxed with about 14 Å of vacuum between its images, keeping its symmetry, and wasn't tested for distortions or unstable vibrations. Its cell is converged to about 0.3% by its stress, with any steps made between relaxations in fixed cells.", "The space group and the ground state are the bulk crystal's, as are the sizes of the errors in the later notes, though their warnings about the method hold for the layer too.", "The remaining notes are on the crystal's structure and ground state.", "In our tests on oxides, the gap in r²SCAN with a U missed measured ones by 0.5 eV on average, and was about as often too wide as too narrow.", "r²SCAN+U+rVV10 can choose the wrong magnetic order, or give one to a crystal that really has none."], "caution": "Some of these results are doubtful; see the notes after them.", "structure": {"free_layer": {"layer_group_in_its_standard_setting": "p2_12_12", "cell": {"a": 5.079, "b": 5.297, "gamma": 90.0}, "columns": ["element", "x", "y", "height_Å", "moment_within_its_sphere_μB"], "atoms": [["Mn", 0.5, 0.5, -0.217, -4.19], ["Mn", 0.0, 0.0, 0.217, 4.19], ["Mo", 0.0, 0.5, -2.801, -0.01], ["Mo", 0.5, 0.0, 2.801, 0.01], ["Te", 0.5, 0.0, -2.253, 0.0], ["Te", 0.0, 0.5, 2.253, 0.0], ["O", 0.1618, 0.2939, -3.821, 0.0], ["O", 0.8382, 0.7061, -3.821, 0.0], ["O", 0.2543, 0.6862, -1.88, -0.01], ["O", 0.7457, 0.3138, -1.88, -0.01], ["O", 0.2847, 0.1748, -1.014, 0.0], ["O", 0.7153, 0.8252, -1.014, 0.0], ["O", 0.2153, 0.6748, 1.014, 0.0], ["O", 0.7847, 0.3252, 1.014, 0.0], ["O", 0.2457, 0.1862, 1.88, 0.01], ["O", 0.7543, 0.8138, 1.88, 0.01], ["O", 0.3382, 0.7939, 3.821, 0.0], ["O", 0.6618, 0.2061, 3.821, 0.0]], "relaxed_in": "r²SCAN+U+rVV10 (U = 1.7 eV on Mn and 2.7 eV on Mo)"}, "bulk_crystal": {"cell": {"a": 5.109, "b": 5.279, "c": 8.883}, "sites": [["Mn", "2a", 0, 0, 0.0224], ["Mo", "2b", 0, 0.5, 0.6864], ["Te", "2b", 0, 0.5, 0.2538], ["O", "4c", 0.1612, 0.2941, 0.5699], ["O", "4c", 0.2138, 0.6765, 0.1144], ["O", "4c", 0.25, 0.1867, 0.2092]], "relaxed_in": "r²SCAN+U+rVV10 (U = 1.7 eV on Mn and 2.7 eV on Mo)", "starting_structure": "a calculated one from the Materials Project"}}, "values": {"exfoliation_energy_meV_per_Å2": 33.7, "exfoliation_energy_meV_per_atom": 51, "layer_band_gap_eV": 2.49, "layer_gap_is_direct": null, "layer_least_direct_gap_eV": 2.56, "layer_least_direct_gap_at": "X", "layer_band_gap_hse06_eV": 3.37, "layer_band_gap_with_spin_orbit_eV": 2.47, "layer_ionisation_energy_eV": 7.25, "layer_electron_affinity_eV": 4.76, "layer_magnetic_order": "antiferromagnetic", "layer_thickness_between_outermost_nuclei_Å": 7.64, "layer_strain_when_freed_percent": {"least": -0.6, "greatest": 0.3}, "layer_spacing_in_the_crystal_Å": 8.88, "shortest_contact_between_layers_Å": 2.88}, "ground_state": {"method": "r²SCAN+U+rVV10", "program": "dft", "energy_above_hull_meV_per_atom": 22, "magnetic_order": "antiferromagnetic"}, "notes_on_the_results": {"notes": ["The layer's gap comes out indirect, with its valence top at a point near k = (0.22, 0.13) and its conduction bottom at X, but by under 0.1 eV, too little for the method to settle.", "In HSE06, by the DFT code, at the same positions and without spin–orbit coupling, the layer's gap is 3.37 eV. The crystal's gap in HSE06 is 3.25 eV.", "In the DFT code's r²SCAN+U+rVV10, the layer's gap is 2.47 eV with spin–orbit coupling and 2.49 eV without. The run with the coupling was started with the spins along the layer's normal."]}, "run_times": {"this_property": ["r²SCAN+U+rVV10 single point, 10 runs (18 atoms, spin-polarised): from 23 s (18 k-points, cell with vacuum) to 95 s (75 k-points) on 16 vCPUs, summing to 7.2 min.", "r²SCAN+U+rVV10 relaxation in a fixed cell, 5 runs (18 atoms, 25 k-points, spin-polarised, cell with vacuum): from 1.8 min (4 steps) to 2.5 min (6 steps) on 16 vCPUs (AMD EPYC), summing to 11 min.", "r²SCAN+U+rVV10 single point with band energies, 10 runs (18 atoms, 25 k-points, spin-polarised, cell with vacuum): from 46 s (bands at 18 k-points) to 3.9 min (bands at 95 k-points) on 16 vCPUs, summing to 13 min.", "HSE06 single point with band energies (18 atoms, 18 k-points, bands at 5 k-points, spin-polarised, cell with vacuum): 7.3 min on 32 vCPUs (AMD EPYC).", "HSE06 single point with band energies (18 atoms, 32 k-points, bands at 3 k-points, spin-polarised): 2.1 min on 16 vCPUs (AMD EPYC).", "r²SCAN+U+rVV10+SOC single point with band energies (18 atoms, 18 k-points, bands at 18 k-points, cell with vacuum): 2.3 min on 16 vCPUs (AMD EPYC).", "Together these used 14 vCPU-hours."]}}